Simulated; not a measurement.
{"formula": "CsSn2VBr8", "space_group": "P-1", "property": "magnetic ordering temperature, exchange couplings and magnons", "method": {"name": "r²SCAN+U+rVV10 (U = 1 eV on V) fit to collinear orders' energies, with a classical Monte Carlo", "program": "The DFT code and UppASD 6.0.2", "known_error": "On oxides and fluorides with a U it was mostly too low, and came within a quarter of the measured ordering temperature for 7 of 9 in our first test but only 1 of 11 in a second, where it gave 0.1 to 2 times the measured one, and it was far too high for a ferromagnetic iodide."}, "notes": ["These values belong to the calculated collinear order, which may well not be the real one, and another order would have others.", "The couplings are from the energies of collinear orders, with the relaxed crystal held. 14 runs were made, in cells of up to 24 atoms. The k-meshes have 24 to 36 points.", "The model leaves out anisotropy, which can hold a collinear order against a small gain.", "The Curie–Weiss temperature is much rougher than an ordering temperature, and can have the wrong sign where couplings compete.", "A coupling's neighbours are the number of such pairs that an atom of its first site has, on average.", "With the same couplings, quantum spins S would have mean-field and Curie–Weiss temperatures (S + 1)/S times as large as these classical ones.", "With a U the couplings and magnons may still be too strong. Classical spins order too low, which can hide that in the temperature.", "The values leave out spin–orbit coupling.", "The remaining notes are on the crystal's structure and ground state.", "In our tests on five chlorides and bromides, the gap in r²SCAN with a U was up to 1.5 eV too narrow.", "r²SCAN+U+rVV10 can choose the wrong magnetic order, or give one to a crystal that really has none."], "caution": "Some of these results are doubtful; see the notes after them.", "structure": {"cell": {"a": 7.165, "b": 6.906, "c": 8.45, "alpha": 72.85, "beta": 88.9, "gamma": 90.33}, "sites": [["Cs", "1a", 0, 0, 0], ["Sn", "2i", 0.4439, 0.4873, 0.2589], ["V", "1g", 0, 0.5, 0.5], ["Br", "2i", 0.0578, 0.4144, 0.2218], ["Br", "2i", 0.246, 0.778, 0.4043], ["Br", "2i", 0.248, 0.2476, 0.6277], ["Br", "2i", 0.46, 0.7741, 0.9544]], "relaxed_in": "r²SCAN+U+rVV10 (U = 1 eV on V)", "starting_structure": "a calculated one from the Alexandria database"}, "values": {"curie_temperature_K": null, "mean_field_temperature_K": null, "curie_weiss_temperature_K": 0.65, "model_keeps_the_order": false, "magnon_bandwidth_meV": null, "mean_spins_with_what_they_induce_μB": {"V": 2.0}, "chief_couplings": [{"pair": "V–V", "distance_Å": 6.91, "neighbours": 2, "J_meV": 0.11}, {"pair": "V–V", "distance_Å": 7.16, "neighbours": 2, "J_meV": -0.06}, {"pair": "V–V", "distance_Å": 8.45, "neighbours": 2, "J_meV": 0.03}]}, "ground_state": {"method": "r²SCAN+U+rVV10", "program": "dft", "energy_above_hull_meV_per_atom": 43, "magnetic_order": "ferromagnetic", "kind_of_order_is_decided_in_this_method": false}, "notes_on_the_results": {"notes": ["They are fitted to E = −Σ J e·e over pairs of unit vectors, so a positive J favours parallel spins. There are 4 couplings, out to 9.2 Å, which take in those of longer bonds. Of the couplings, 1 is too small to tell from none, and taken as none. The fit misses the energies by 0.02 meV per spin, where those energies span 0.41 meV per spin. One of the orders lies 0.14 meV per spin below the calculated order.", "All of one atom's couplings add up to: V +0.17 meV.", "Cooled in UppASD, the model ends in another collinear order, 0.12 meV per spin below this order. That gain is 59.1% of the cooled state's energy. In that state the V–V pairs at 7.16 Å that are parallel in this order have a mean cosine of −1.00.", "In a classical Monte Carlo (UppASD) the cooled state orders at 1.1 K, against 1.6 K in mean field. Since that state isn't the collinear order that was calculated, neither of its temperatures is given as a value.", "The remaining notes are on the crystal's structure and ground state.", "The magnetic order is undecided, since the lowest states are too close to rank with confidence.", "The gap depends on the order: in r²SCAN+U+rVV10 and on the same k-points, another state, with opposed spins and no net moment, has a gap that is 0.12 eV wider."]}, "run_times": {"this_property": ["r²SCAN+U+rVV10 single point, 14 runs (24 atoms, spin-polarised): from 26 s (24 k-points) to 74 s (32 k-points) on 16 vCPUs (Intel Xeon), summing to 8.7 min.", "UppASD, classical Heisenberg Monte Carlo temperature scan with the model's ground state (1 spin and 3 couplings per cell, supercells of some thousands of spins): 28 s on 16 vCPUs (AMD EPYC).", "Together these used 2.4 vCPU-hours."]}}